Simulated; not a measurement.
{"formula": "PrZr3F15", "space_group": "R3m", "property": "electronic permittivity and Born charges", "method": {"name": "HSE06 perturbation theory, with the ions held, on the structure from r²SCAN", "program": "our DFT code", "known_error": "In our tests of HSE06 on 19 crystals without moments, the electronic permittivity was typically 2% from the measured one, and at worst 35% too low, but no tested crystal had 4f in the core."}, "notes": ["The indices and the reflectance, at normal incidence, hold well below the gap and above the vibrations, and the polarisability is by Clausius and Mossotti's relation. A single permittivity is a mean over directions, and the single index and the reflectance follow from the mean electronic permittivity. The principal indices are listed lowest first, and the birefringence is their spread.", "Tensors have x along a and y in the plane of a and b, and a Born tensor is that of the atom at its site's listed position, with a row for each direction of the field. An element's sites are numbered in the structure's order.", "The structure's stability wasn't tested in HSE06.", "The remaining notes are on the crystal's structure and ground state.", "Pr is calculated as trivalent, with its 4f electrons held in the core, so their moment and levels are left out. Its PAW file is pslibrary's, regenerated with an added f projector that was set by agreement with VASP.", "Pr's filled 4f level can really lie above the anions' bands, and narrow the gap greatly.", "The gap in r²SCAN is usually too narrow, unless a real 4f level lies inside it."], "structure": {"cell": {"a": 12.355, "c": 6.183}, "sites": [["Pr", "3a", 0, 0, 0.0016], ["Zr", "9b", 0.1439, 0.8561, 0.496], ["F", "9b", 0.0741, 0.9259, 0.2868], ["F", "9b", 0.0794, 0.9206, 0.7359], ["F", "9b", 0.2197, 0.7803, 0.6797], ["F", "18c", 0.0803, 0.3748, 0.2725]], "relaxed_in": "r²SCAN", "starting_structure": "a measured one from the Crystallography Open Database"}, "values": {"electronic_permittivity": 2.33, "refractive_index": 1.53, "principal_refractive_indices": [1.526, 1.527, 1.527], "birefringence": 0.001, "reflectance_below_the_gap": 0.043, "electronic_polarisability_Å3_per_formula_unit": 20.0, "electronic_permittivity_tensor": [[2.33, 0, 0], [0, 2.33, 0], [0, 0, 2.33]], "born_charges_e": [{"site": "Pr", "mean": 4.34, "tensor": [[4.26, 0, 0], [0, 4.26, 0], [0, 0, 4.49]]}, {"site": "Zr", "mean": 4.95, "tensor": [[5.03, -0.08, -0.25], [-0.08, 4.94, 0.14], [-0.14, 0.08, 4.89]]}, {"site": "F1", "mean": -1.34, "tensor": [[-1.46, 0.45, -0.87], [0.45, -0.93, 0.5], [-0.85, 0.49, -1.64]]}, {"site": "F2", "mean": -1.25, "tensor": [[-1.32, 0.34, 0.81], [0.34, -0.93, -0.47], [0.76, -0.44, -1.49]]}, {"site": "F3", "mean": -1.25, "tensor": [[-1.74, 0.61, -0.48], [0.61, -1.03, 0.28], [-0.46, 0.27, -0.98]]}, {"site": "F4", "mean": -1.28, "tensor": [[-1.4, 0.7, -0.63], [0.7, -1.29, 0.54], [-0.63, 0.54, -1.14]]}]}, "ground_state": {"method": "r²SCAN", "program": "our DFT code", "energy_above_hull_meV_per_atom": 16, "magnetic_order_without_4f_moments": "none"}, "run_times": {"this_property": ["Our DFT code, HSE06 single point (19 atoms, 3×3×3 k-mesh): 57 s on 16 vCPUs (AMD EPYC).", "Our DFT code, HSE06 DFPT permittivity and Born charges with their ground state (19 atoms, 3×3×3 k-mesh): 2.8 min on 32 vCPUs (AMD EPYC).", "Together these used 1.8 vCPU-hours."]}}